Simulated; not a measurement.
{"formula": "Cu2ScInO4", "space_group": "P-3m1", "property": "dielectric response", "method": {"name": "r²SCAN perturbation theory, at 0 K", "program": "dft", "known_error": "In our tests against measurements, in r²SCAN, electronic permittivities over 5, in transition metals' compounds, were typically 16% too high (12 crystals), and static ones under 20 in those compounds were 13% off (10, mostly measured at room temperature)."}, "notes": ["In our tests on crystals that have gaps under 1.5 eV and no Pb or Bi, the electronic permittivity was up to 40% off.", "Our six compounds of Cu had electronic permittivities 15 to 38% too high.", "The indices and the reflectance, at normal incidence, hold well below the gap and above the vibrations, and the polarisability is by Clausius and Mossotti's relation. A single permittivity is a mean over directions, and the single index and the reflectance follow from the mean electronic permittivity. The principal indices are listed lowest first, and the birefringence is their spread.", "Tensors have x along a and y in the plane of a and b, and a Born tensor is that of the atom at its site's listed position, with a row for each direction of the field. An element's sites are numbered in the structure's order.", "The listed frequencies are harmonic, at Γ and transverse, with each degenerate set given once. Stability away from Γ wasn't calculated.", "The remaining notes are on the crystal's structure and ground state.", "r²SCAN binds monovalent Cu in oxides too weakly against divalent Cu and the metal, by about 0.1 eV for each Cu atom in our test against measurement. So it makes Cu₂O unstable against CuO and Cu, though the real one is stable.", "r²SCAN puts Cu's and Ag's filled d levels too high, so such a compound's gap is typically 0.8 to 1.5 eV too narrow, and can close."], "caution": "Some of these results are doubtful; see the notes after them.", "structure": {"cell": {"a": 3.26, "c": 11.46}, "sites": [["Cu", "2d", "1/3", "2/3", 0.2455], ["Sc", "1a", 0, 0, 0], ["In", "1b", 0, 0, 0.5], ["O", "2d", "1/3", "2/3", 0.0871], ["O", "2d", "1/3", "2/3", 0.4056]], "relaxed_in": "r²SCAN", "starting_structure": "a calculated one from the Open Quantum Materials Database"}, "values": {"static_permittivity": 10.5, "electronic_permittivity": 5.25, "ionic_permittivity": 5.29, "refractive_index": 2.29, "principal_refractive_indices": [2.154, 2.357, 2.357], "birefringence": 0.203, "reflectance_below_the_gap": 0.154, "electronic_polarisability_Å3_per_formula_unit": 14.8, "static_permittivity_tensor": [[12.2, 0, 0], [0, 12.2, 0], [0, 0, 7.26]], "electronic_permittivity_tensor": [[5.56, 0, 0], [0, 5.56, 0], [0, 0, 4.64]], "born_charges_e": [{"site": "Cu", "mean": 0.67, "tensor": [[0.29, 0, 0], [0, 0.29, 0], [0, 0, 1.43]]}, {"site": "Sc", "mean": 3.92, "tensor": [[4.35, 0, 0], [0, 4.35, 0], [0, 0, 3.08]]}, {"site": "In", "mean": 3.29, "tensor": [[3.46, 0, 0], [0, 3.46, 0], [0, 0, 2.95]]}, {"site": "O1", "mean": -2.26, "tensor": [[-2.31, 0, 0], [0, -2.31, 0], [0, 0, -2.17]]}, {"site": "O2", "mean": -2.01, "tensor": [[-1.89, 0, 0], [0, -1.89, 0], [0, 0, -2.27]]}], "infrared_active_frequencies_cm-1": [45, 133, 210, 321, 327, 378, 622, 687], "permittivity_that_each_adds": [0.01, 0.38, 0.02, 0.3, 2.04, 1.98, 0.53, 0.02], "other_optical_frequencies_cm-1": [107, 231, 360, 398, 683, 737], "highest_polar_longitudinal_frequency_cm-1": 734}, "ground_state": {"method": "r²SCAN", "program": "dft", "energy_above_hull_meV_per_atom": 19, "magnetic_order": "none"}, "notes_on_the_results": {"notes": ["The k-mesh may be coarse for the vibrations. It wasn't refined further, since a small error in their forces would change the static permittivity by under 4%.", "Of the 5.29 that the ions add to the mean permittivity, 2.04 comes from the vibration at 327 cm⁻¹ (kinetic energy 65% O and 33% Sc), 1.98 from that at 378 cm⁻¹ (82% O and 16% In) and 0.53 from that at 622 cm⁻¹ (77% O and 21% Cu). The lowest vibration that adds 0.1 or more is at 133 cm⁻¹ (59% Cu, 22% Sc and 13% In), and adds 0.38. The polar vibrations' mean frequency, weighted by what each adds and taken over inverse squares, is 299 cm⁻¹. That leaves out those under 133 cm⁻¹, which together add only 0.01.", "The lowest optical vibration's kinetic energy is 36% In, 31% Sc and 30% O, and the highest one's 86% O and 14% Cu.", "The structure's symmetry forbids piezoelectricity."]}, "run_times": {"this_property": ["r²SCAN DFPT Γ-point phonons, permittivity and Born charges with their ground state (8 atoms, 192 k-points, further k-points of its own for the field's response): 23 s on 16 vCPUs (AMD EPYC)."]}}